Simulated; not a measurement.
{"step": "CuO(Cp)* → CuO* + (Cp)*", "abbreviations": {"Cp": "cyclopentadienyl, C5H5"}, "face": "Cu(111)", "about": "Part of a network of reactions for the thermal atomic layer deposition of Cu on itself. The slab was cut from the crystal at rev-vdW-DF2's lattice (a = 3.608 Å), and is 6.2 Å thick, with its lowest 50% of atoms held. In rev-vdW-DF2's tests of this slab with Cl, CO and an adatom, a finer k-mesh than the energies' moved an energy of adsorption by up to 0.02 eV (1.4%), a wider cell (where the site was the same) by 0.03 eV (2.2%), and more held layers by 0.04 eV (3.0%), where the percentages are of those energies' mean size.", "method": "Plane-wave PAW DFT in our DFT code. rev-vdW-DF2 made the structures and vibrations, from starts that learned potentials proposed, and r²SCAN+rVV10, optB88-vdW and RPBE are single points on those structures. optB88-vdW is close kin to rev-vdW-DF2, so their agreement shows little, and RPBE has no dispersion, so it binds large fragments too weakly. A star marks what is adsorbed. Each fragment is alone in its cell on a clean face, where a film that grows is crowded and rough. Energies are electronic, with no zero-point energy unless they say so. The slab is Cu64, with its lowest 32 atoms held, in a cell of 0.90 nm² by 22.5 Å, with a dipole correction. Its k-mesh is 2×2 shifted for structures and 4×4 shifted for energies, which are extrapolated from a Gaussian smearing of 0.2 eV. Each energy had a search for lower electronic states. rev-vdW-DF2's also tested for a magnet, and the other methods have spin only where it found one. Wavenumbers are with the slab held still, so by the reduced mass the stretch of a bond to one of its atoms is too low, by up to about half where that atom is much the lighter. Reactants and products are each at their lowest found, and apart, from runs that aren't among those timed here. Atoms count as bonded within 1.22 times the sum of their covalent radii plus 0.1 Å, and hollows of different stacking aren't told apart.", "search": "The learned potential PET-MAD began 32 scans, and refined the lowest, which it also tried at 24 other places. Another learned potential climbed from 32 copies of the lowest tops. DFT tried 3 of the lowest paths, and a lower one may exist. Moves between sites and conformers are taken to be faster than the step. One calculator jumped between all these structures, which is the likely cause of any warning on its trajectory's energy.", "known_errors": ["Against 15 barriers of small molecules on Ru, Rh, Ir and NiAl, derived from measurements (three are those of functionals that match molecular beams, one of them RPBE), the mean absolute error was 0.41 eV (46% of the mean size) in rev-vdW-DF2, 0.50 (55%) in r²SCAN+rVV10, 0.35 (39%) in optB88-vdW and 0.16 (18%) in RPBE. On average rev-vdW-DF2 put the 7 from the gas 0.56 eV (77%) too low, the 5 splittings on the surface 0.29 eV (31%) too low and the 3 recombinations 0.28 eV (22%) too high. In rev-vdW-DF2, 29 differences between them of over 0.2 eV (0.87 on average) were 58% off, and 86% had the right sign. So rev-vdW-DF2 missed our pass mark (0.2 eV and 25%, with differences under 50% off and 85% right in sign). RPBE met it. Trends between faces are barely tested. No measured case had a halogen, a precursor or a large ligand, or was on Mo or a silicide.", "In all 26 whole reactions that were checked against tabulated enthalpies (of metal halides, carbonyls and RuO₄), all four methods put the way from the gaseous precursor to the film too far uphill, by a mean 1.6 to 1.9 eV a molecule (47% to 57% of the mean size). Their spread doesn't show this error, and how it's shared among the steps is unknown.", "A random 162 steps were searched again on PET-MAD alone, about three times as hard and from another seed. In rev-vdW-DF2 its top was over 0.1 eV lower (about 14% of a typical barrier) in 24, and that much higher in 11. Only 10 of the lower ones were converged saddles that lead to the products, and those were at most 0.5 eV lower.", "As a test of the program alone, VASP made r²SCAN+rVV10 single points on the same structures for 1099 steps of smaller fragments without spin. Its barriers differed from our DFT code's by a mean 0.004 eV (0.6% of their mean size), and by at most 0.03."], "outcome": "The top is a saddle that was converged on DFT's forces, with a negative curvature along its mode. DFT relaxations from its two sides gave the structures before and after it. Those could stop at 0.05 eV/Å, so either may be a shelf and no true minimum.", "top_above_the_reactants_eV": {"rev-vdW-DF2": 0.61, "r²SCAN+rVV10": 0.59, "optB88-vdW": 0.66, "RPBE": 0.8, "range": "0.21 eV, 32% of their mean size (0.07 eV without RPBE)"}, "reaction_energy_eV": {"rev-vdW-DF2": 0.33, "r²SCAN+rVV10": 0.29, "optB88-vdW": 0.39, "RPBE": 0.47, "range": "0.18 eV, 49% of their mean size (0.10 eV without RPBE)", "signs": "agree"}, "rates": {"about": "By transition-state theory, at kT/h over the highest in free energy of the top and the two sides, with no tunnelling, diffusion or count of equivalent paths. Where two fragments meet, a constant is per site, and is to be multiplied by both coverages. The adsorbate's atoms vibrate harmonically on a rigid slab, with imaginary modes and those under 50 cm⁻¹ raised to that, which understates the entropy of what is loosely bound.", "°C": [200, 300, 400], "forward": {"rev-vdW-DF2_zero_point_change_to_the_top_eV": -0.03, "rev-vdW-DF2_prefactor_over_the_top_at_300_°C_per_s": "3.3e+12", "log10_rate_constant_per_s": {"rev-vdW-DF2": [6.3, 7.4, 8.2], "r²SCAN+rVV10": [6.5, 7.6, 8.4], "optB88-vdW": [5.8, 7.0, 7.8], "RPBE": [4.3, 5.8, 6.8], "range": [2.2, 1.8, 1.6], "range_without_RPBE": [0.7, 0.6, 0.6]}}, "backward": {"rev-vdW-DF2_zero_point_change_to_the_top_eV": -0.03, "rev-vdW-DF2_prefactor_over_the_top_at_300_°C_per_s": "3.8e+12", "log10_rate_constant_per_s": {"rev-vdW-DF2": [9.8, 10.3, 10.7], "r²SCAN+rVV10": [9.7, 10.2, 10.6], "optB88-vdW": [10.0, 10.5, 10.8], "RPBE": [9.4, 10.0, 10.4], "range": [0.6, 0.5, 0.4], "range_without_RPBE": [0.3, 0.3, 0.2]}}}, "in_rev-vdW-DF2": {"apart": {"CuO(Cp)*": "Cu to 3 Cu; O to 3 Cu", "CuO*": "Cu to 3 Cu; O to 3 Cu", "(Cp)*": "C to 1 Cu (×3)"}, "along_the_path": {"before": {"eV_against_the_top_on_the_structures_mesh": -0.59, "parting_Cu1–C8_Å": 1.97, "bonded": "Cu to 3 Cu; C to 1 Cu; O to 3 Cu"}, "top": {"eV_against_the_top_on_the_structures_mesh": 0.0, "parting_Cu1–C8_Å": 2.83, "bonded": "Cu to 3 Cu; C to 1 Cu (×2); O to 3 Cu"}, "after": {"eV_against_the_top_on_the_structures_mesh": -0.2, "parting_Cu1–C8_Å": 3.57, "bonded": "Cu to 3 Cu; C to 1 Cu (×3); O to 3 Cu"}}, "at_the_top": {"bonds_to_the_slab_Å": {"Cu1–Cu(s)": [2.35, 2.48, 2.56], "C4–Cu(s)": [2.19], "C10–Cu(s)": [2.27], "O12–Cu(s)": [1.97, 2.04, 2.04]}, "own_bonds_Å": {"C2–C4": 1.43, "C4–C6": 1.44, "C6–C8": 1.42, "C2–C10": 1.43, "C8–C10": 1.43, "Cu1–O12": 1.88}, "bader_charge_e": -0.91, "bader_charges_e": {"Cu1": 0.39, "C2": -0.11, "C4": -0.12, "C6": -0.1, "C8": -0.07, "C10": -0.12, "O12": -1.01}, "work_function_eV": {"clean": 5.02, "with_it": 4.26}, "d_band_centre_of_the_bonded_atoms_when_clean_eV": -2.44, "largest_move_of_a_slab_atom_Å": 0.14, "wavenumbers_cm-1": "68i 41 55 61 115 151 161 171 207 216 329 464 564 571 692 708 742 780 790 831 836 952 980 1011 1026 1078 1213 1307 1312 1365 1387 2886 3066 3098 3119 3122", "structure_Å": "Cu1 0.00 0.00 1.87; C2 -4.99 0.46 2.21; H3 -6.03 0.13 2.31; C4 -4.55 1.82 2.23; H5 -5.20 2.68 2.43; C6 -3.12 1.82 2.40; H7 -2.52 2.69 2.65; C8 -2.71 0.47 2.52; H9 -1.73 0.12 2.89; C10 -3.84 -0.39 2.35; H11 -3.87 -1.45 2.58; O12 1.52 0.97 1.35; Cu(s) -1.10 -0.58 -0.12; Cu(s) 1.54 -0.58 0.02; Cu(s) 0.19 1.77 0.03; Cu(s) -4.90 1.73 0.07; Cu(s) -3.61 -0.59 0.10; Cu(s) 2.78 1.75 0.05"}}, "run_times": ["a search for a fragment's poses with the learned potential PET-MAD (76 atoms): 1,053 s on 16 vCPUs (Intel Xeon).", "a search for a step's saddles with the learned potential PET-MAD (76 atoms): 1,141 s on 16 vCPUs (AMD EPYC).", "rev-vdW-DF2 search for a saddle and its ends in our DFT code, with the learned potential PET-MAD choosing the steps (76 atoms): 774 s on 16 vCPUs (AMD EPYC).", "rev-vdW-DF2 relaxation of a slab in our DFT code (64 atoms): 33 s on 16 vCPUs (AMD EPYC).", "rev-vdW-DF2 single point on a slab in our DFT code, with a search for lower electronic states, 3 runs (64 to 76 atoms): 61 to 339 s each on 16 vCPUs (AMD EPYC, Intel Xeon).", "r²SCAN+rVV10 single point on a slab in our DFT code, with a search for lower electronic states, 2 runs (64 to 76 atoms): 156 to 352 s each on 16 vCPUs (AMD EPYC, Intel Xeon).", "optB88-vdW single point on a slab in our DFT code, with a search for lower electronic states, 2 runs (64 to 76 atoms): 51 to 193 s each on 16 vCPUs (AMD EPYC, Intel Xeon).", "RPBE single point on a slab in our DFT code, with a search for lower electronic states, 2 runs (64 to 76 atoms): 42 to 89 s each on 16 vCPUs (AMD EPYC).", "searches for saddles and their ends with a learned potential, and not DFT (76 atoms): 18 s on one shared H100.", "rev-vdW-DF2 force constants of an adsorbate by finite differences in our DFT code, 2 runs (76 atoms): 426 to 640 s each on 16 vCPUs (AMD EPYC)."]}